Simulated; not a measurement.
{"formula": "Pb2HgF6", "space_group": "Immm", "property": "elastic stiffness", "method": {"name": "r²SCAN, from the stresses under strains of about 1% with the atoms relaxed, at 0 K", "program": "dft", "known_error": "In our tests of r²SCAN on semiconductors and insulators without moments, the bulk modulus was typically 6% from the measured one (167 crystals), and the shear modulus 4%, mostly too high (57)."}, "notes": ["The constants are the independent ones, in Voigt's notation, with x along a and y in the plane of a and b.", "The first three moduli are a polycrystal's, as Hill's means of Reuss's and Voigt's bounds, and they give the sound speeds and the Debye temperature. The hydrostatic bulk modulus is a single crystal's, in the limit of zero pressure. The minimum conductivity is Cahill's estimate of what vibrations alone would carry in the same solid fully disordered, at high temperature, and isn't the crystal's.", "An elastically stable crystal can still have unstable vibrations.", "The values leave out spin–orbit coupling.", "The remaining notes are on the crystal's structure and ground state.", "Without spin–orbit coupling, the gap in r²SCAN of a halide of Tl or Pb is typically about 10% too narrow."], "values": {"bulk_modulus_GPa": 78.4, "shear_modulus_GPa": 17.1, "young_modulus_GPa": 47.9, "poisson_ratio": 0.4, "elastically_stable": true, "elastic_constants_GPa": {"C11": 92.4, "C12": 61.5, "C13": 61.6, "C22": 126, "C23": 66.7, "C33": 117, "C44": 9.0, "C55": 25.4, "C66": 11.4}, "density_g_per_cm3": 8.3, "hydrostatic_bulk_modulus_GPa": 77.3, "bulk_modulus_bounds_GPa": [77.3, 79.4], "shear_modulus_bounds_GPa": [15.4, 18.8], "universal_anisotropy_index": 1.1, "bulk_over_shear_modulus": 4.58, "young_moduli_along_x_y_z_GPa": [52.0, 76.2, 68.1], "linear_compressibilities_along_x_y_z_per_TPa": [6.61, 2.91, 3.41], "longitudinal_sound_speed_km_per_s": 3.49, "transverse_sound_speed_km_per_s": 1.44, "mean_sound_speed_km_per_s": 1.63, "debye_temperature_K": 191, "minimum_lattice_thermal_conductivity_W_per_m_K": 0.55}, "structure": {"cell": {"a": 4.129, "b": 5.779, "c": 12.221}, "sites": [["Pb", "4i", 0, 0, 0.3372], ["Hg", "2a", 0, 0, 0], ["F", "4h", 0, 0.2595, 0.5], ["F", "8l", 0, 0.2432, 0.1577]], "relaxed_in": "r²SCAN", "starting_structure": "a calculated one from the Alexandria database"}, "ground_state": {"method": "r²SCAN", "program": "dft", "energy_above_hull_meV_per_atom": 0, "magnetic_order": "none"}, "run_times": {"this_property": ["r²SCAN relaxation in a fixed cell for the elastic constants, 6 runs (9 atoms, 128 k-points): from 12 s (4 steps) to 25 s (7 steps) on 16 vCPUs (Intel Xeon), summing to 91 s.", "r²SCAN relaxation in a fixed cell for the elastic constants (9 atoms, 128 k-points, 1 step): 11 s on 4 vCPUs (Intel Xeon).", "Together these used 25 vCPU-minutes."]}}